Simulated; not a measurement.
{"formula": "HfFe8Al3", "space_group": "P3m1", "property": "relaxed structure and formation energy", "method": {"name": "r²SCAN", "program": "dft", "known_error": "On magnetic metals in our tests, it missed measured formation enthalpies by 0.08 eV per atom and volumes by 2% on average. Its competing phases and elements may have used any of our builds. Put on one zero, their energies agreed within 0.13 meV per atom in nine of ten, but about one magnetic run in fifty ended in another state."}, "notes": ["A learned potential took the relaxation's first steps, and DFT finished it. No distortion of lower symmetry was looked for, except any that an order of spins or orbitals brings, so the crystal may be unstable against one.", "The values with spin–orbit coupling rest on a further run, with no atom moved and the spins started along c. All the others leave it out.", "The hull is built from a list of measured and predicted phases of these elements, in the same method. Most of those were relaxed by a learned potential and then loosely by DFT, which in a few left the potential's cell as it was.", "In our tests the cohesive energies of 22 transition metals missed by 0.4 eV per atom on average, and a compound carries its elements' errors in proportion.", "The states at the Fermi level are averaged over about 0.1 eV.", "A label such as Fe1 counts that element's sites, in the structure's order.", "The formation energy is relative to hcp Hf, ferromagnetic bcc Fe and fcc Al.", "Our list of phases has no other structure of this formula, so none was compared.", "r²SCAN puts the magnetic metals Cr, Fe and Co too low in energy beside many of their compounds, so one that has been made can seem unstable, most of all where that element is among its competing phases. In our tests, the formation energies of CoSb, Co₂P, Zr₂Co, HfCo₂, FeGe, FeSi and Cr₃Si lay about 0.1 to 0.2 eV per atom above measured ones, but those of Pt's alloys with Cr or Fe (CrPt₃, FePt, FePt₃ and Fe₃Pt) lay about as far below.", "r²SCAN can give a metal moments that are too large, or that the real one lacks, and can choose the wrong order."], "structure": {"cell": {"a": 4.846, "c": 7.76}, "sites": [["Hf", "1a", 0, 0, 0], ["Fe", "1b", "1/3", "2/3", 0.0662], ["Fe", "1b", "1/3", "2/3", 0.5629], ["Fe", "3d", 0.1641, 0.8359, 0.3212], ["Fe", "3d", 0.5043, 0.4957, 0.8115], ["Al", "1a", 0, 0, 0.6219], ["Al", "1c", "2/3", "1/3", 0.1384], ["Al", "1c", "2/3", "1/3", 0.5027]], "relaxed_in": "r²SCAN", "before_relaxation": {"source": "a calculated one from the Alexandria database", "space_group": "P3m1", "cell": {"a": 4.776, "c": 7.745}, "sites": [["Hf", "1a", 0, 0, 0], ["Fe", "1b", "1/3", "2/3", 0.0681], ["Fe", "1b", "1/3", "2/3", 0.5691], ["Fe", "3d", 0.1638, 0.8362, 0.3214], ["Fe", "3d", 0.5035, 0.4965, 0.8129], ["Al", "1a", 0, 0, 0.6246], ["Al", "1c", "2/3", "1/3", 0.1375], ["Al", "1c", "2/3", "1/3", 0.5063]]}}, "values": {"formation_energy_eV_per_atom": -0.118, "energy_above_hull_meV_per_atom": 116, "cohesive_energy_eV_per_atom": 4.66, "band_gap_eV": 0.0, "states_at_fermi_level_per_eV_per_atom": 0.49, "unenhanced_sommerfeld_coefficient_mJ_per_K2_per_mol_of_atoms": 1.15, "density_g_per_cm3": 7.43, "volume_Å3_per_atom": 13.15, "magnetic_order": "antiferromagnetic", "kind_of_order_is_decided_in_this_method": true, "net_moment_μB_per_formula_unit": 0.0, "formation_energy_with_spin_orbit_eV_per_atom": -0.119, "band_gap_with_spin_orbit_eV": 0.0, "states_at_fermi_level_with_spin_orbit_per_eV_per_atom": 0.49, "dimensions_of_bonding": 3, "is_polar": true, "nearest_neighbours_Å": {"Fe–Fe": 2.35, "Fe–Al": 2.71, "Hf–Fe": 2.83}, "neighbours": {"Hf": "12 Fe (6 at 2.83, 3 at 2.84 and 3 at 2.85 Å) and 4 Al (1 at 2.93 and 3 at 3.00 Å)", "Fe1": "6 Fe at 2.44 Å, 3 Hf at 2.84 Å and 3 Al at 2.85 Å [icosahedron]", "Fe2": "6 Fe (3 at 2.35 and 3 at 2.40 Å) and 6 Al (3 at 2.83 and 3 at 2.84 Å) [icosahedron]", "Fe3": "6 Fe at 2.35 to 2.46 Å, 5 Al (1 at 2.71, 2 at 2.80 and 2 at 2.81 Å) and 1 Hf at 2.85 Å [icosahedron]", "Fe4": "6 Fe at 2.36 to 2.49 Å, 4 Al (1 at 2.76, 2 at 2.83 and 1 at 2.88 Å) and 2 Hf at 2.83 Å [icosahedron]", "Al1": "12 Fe (3 at 2.71 and 9 at 2.83 Å), 1 Hf at 2.93 Å and 3 Al at 2.95 Å", "Al2": "12 Fe (6 at 2.81, 3 at 2.85 and 3 at 2.88 Å), 1 Al at 2.83 Å and 3 Hf at 3.00 Å", "Al3": "12 Fe (3 at 2.76, 6 at 2.80 and 3 at 2.84 Å) and 4 Al (1 at 2.83 and 3 at 2.95 Å)"}, "lowest_mixture_of_other_formulas": [{"formula": "Fe3Al", "space_group": "R-3m", "share_of_atoms": 0.5, "formation_energy_eV_per_atom": -0.188, "structure_is_from": "our own calculations"}, {"formula": "Fe2Al", "space_group": "P-3m1", "share_of_atoms": 0.25, "formation_energy_eV_per_atom": -0.227, "structure_is_from": "Alexandria"}, {"formula": "Hf2Fe3Al", "space_group": "P6_3/mmc", "share_of_atoms": 0.25, "formation_energy_eV_per_atom": -0.335, "structure_is_by_analogy": true}], "energy_above_that_mixture_meV_per_atom": 116}, "run_times": {"relaxation_and_ground_state": ["The learned potential PET-OMat, first guess at the structure, which DFT may not use (12 atoms): 11 s on 4 vCPUs (AMD EPYC).", "r²SCAN single point, 2 runs (12 atoms, spin-polarised): 34 s (75 k-points) and 91 s (320 k-points, light settings) on 4 vCPUs.", "r²SCAN relaxation, 4 runs (spin-polarised): from 23 s (12 atoms, 288 k-points, 6 steps) to 35 s (12 atoms, 288 k-points, 7 steps) on 16 vCPUs (AMD EPYC), summing to 1.8 min.", "r²SCAN single point, 9 runs (12 atoms, 320 k-points, light settings): from 13 s to 43 s (spin-polarised) on 4 vCPUs, summing to 4.5 min.", "r²SCAN single point, 14 runs (spin-polarised): from 9 s (12 atoms, 384 k-points, light settings) to 52 s (12 atoms, 800 k-points) on 16 vCPUs, summing to 5.3 min.", "r²SCAN single point with band energies (24 atoms, 400 k-points, bands at 116 k-points, spin-polarised): 1.9 min on 16 vCPUs (AMD EPYC).", "r²SCAN single point with density of states (24 atoms, 72 k-points, 576-point k-mesh for the density of states, spin-polarised): 21 s on 16 vCPUs (AMD EPYC).", "r²SCAN+SOC single point with density of states (24 atoms, 72 k-points, 576-point k-mesh for the density of states): 89 s on 16 vCPUs (AMD EPYC).", "Together these used 3.3 vCPU-hours."]}}